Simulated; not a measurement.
{"formula": "Bi2VO5", "space_group": "Ama2", "property": "infrared spectrum", "method": {"name": "r²SCAN+U (U = 1 eV on V), from the harmonic vibrations at Γ and the Born charges, with those charges from Berry phases, and with the electronic permittivity in HSE06", "program": "dft", "known_error": "In our tests of r²SCAN on 200 measured infrared and Raman lines of 41 crystals, half of the frequencies were within 1.6% and nine in ten within 7%, soft ones worst, but no intensity was compared with a measurement; none of those tests was on a magnet."}, "notes": ["In our tests HSE06's electronic permittivity was 5% below the measured one in MnO, and 7 to 25% below PBEsol+U's in four oxides.", "By symmetry, the optical modes are 27A2, seen in Raman spectra alone; and 38A1 + 32B1 + 44B2, seen in both Raman and infrared spectra.", "Only a few kinds of bond are examined in naming a mode's motion, so it may also stretch others.", "The lines are at their harmonic, transverse frequencies, and a negative one is imaginary. Stability away from Γ wasn't calculated. Intensities are areas, averaged over directions and for a mole of the formula as it's written. A relative one has the largest as 100, and is null where symmetry forbids the line. Brackets give the direction of the field that is absorbed. Only the main shares of the kinetic energy are given.", "r²SCAN can greatly overstate the polar distortion of a salt of Pb or Bi, and the frequencies and the static permittivity may then be well off.", "The values leave out spin–orbit coupling.", "The remaining notes are on the crystal's structure and ground state.", "r²SCAN+U can choose the wrong magnetic order, or give one to a crystal that really has none.", "A U can give moments to a compound with one d electron that really has none, as it does the metal SrVO₃, and VO₂, whose ions really pair.", "With a U, an order of the d orbitals can distort a crystal far more than it really does."], "caution": "Some of these results are doubtful; see the notes after them.", "structure": {"cell": {"a": 5.407, "b": 15.204, "c": 16.37}, "sites": [["Bi", "4b", 0.25, 0.0754, 0], ["Bi", "4b", 0.25, 0.0792, 0.3237], ["Bi", "4b", 0.25, 0.1043, 0.6643], ["Bi", "4b", 0.25, 0.412, 0.6656], ["Bi", "4b", 0.25, 0.4143, 0.3231], ["Bi", "4b", 0.25, 0.4181, 0.9978], ["V", "4b", 0.25, 0.2494, 0.4999], ["V", "4b", 0.25, 0.2525, 0.8414], ["V", "4b", 0.25, 0.2641, 0.1622], ["O", "4a", 0, 0, 0.0823], ["O", "4a", 0, 0, 0.2404], ["O", "4a", 0, 0, 0.4023], ["O", "4a", 0, 0, 0.5685], ["O", "4a", 0, 0, 0.7539], ["O", "4a", 0, 0, 0.9208], ["O", "4b", 0.25, 0.1542, 0.1646], ["O", "4b", 0.25, 0.3552, 0.5173], ["O", "4b", 0.25, 0.3567, 0.7985], ["O", "8c", 0.0032, 0.1979, 0.577], ["O", "8c", 0.0026, 0.2452, 0.4102], ["O", "8c", 0.0073, 0.3059, 0.2413]], "relaxed_in": "r²SCAN+U (U = 1 eV on V)", "starting_structure": "a calculated one from the Materials Project"}, "values": {"infrared_active_lines": 114, "strongest_line_cm-1": null, "as_calculated_for_the_unstable_structure": {"strongest_line_cm-1": 294, "its_intensity_km_per_mol": 1473, "total_intensity_km_per_mol": 9323, "highest_polar_longitudinal_frequency_cm-1": 949, "lines": [{"frequency_cm-1": -159, "symmetry": "B1 (∥ a)", "relative_intensity": 0, "raman_active": true, "kinetic_energy": "O 81%, V 17%"}, {"frequency_cm-1": -156, "symmetry": "A2", "relative_intensity": null, "raman_active": true, "kinetic_energy": "O 79%, V 19%"}, {"frequency_cm-1": 6, "symmetry": "B1 (∥ a)", "relative_intensity": 4, "raman_active": true, "kinetic_energy": "Bi 80%, O 15%"}, {"frequency_cm-1": 33, "symmetry": "B2 (∥ b)", "relative_intensity": 0, "raman_active": true, "kinetic_energy": "Bi 91%"}, {"frequency_cm-1": 36, "symmetry": "B1 (∥ a)", "relative_intensity": 0, "raman_active": true, "kinetic_energy": "Bi 75%, O 23%"}, {"frequency_cm-1": 37, "symmetry": "B2 (∥ b)", "relative_intensity": 0, "raman_active": true, "kinetic_energy": "Bi 96%"}, {"frequency_cm-1": 51, "symmetry": "B2 (∥ b)", "relative_intensity": 0, "raman_active": true, "kinetic_energy": "Bi 87%"}, {"frequency_cm-1": 57, "symmetry": "B2 (∥ b)", "relative_intensity": 0, "raman_active": true, "kinetic_energy": "Bi 91%"}, {"frequency_cm-1": 58, "symmetry": "B1 (∥ a)", "relative_intensity": 0, "raman_active": true, "kinetic_energy": "Bi 78%, O 20%"}, {"frequency_cm-1": 61, "symmetry": "A2", "relative_intensity": null, "raman_active": true, "kinetic_energy": "Bi 55%, O 35%"}, {"frequency_cm-1": 62, "symmetry": "A1 (∥ c)", "relative_intensity": 0, "raman_active": true, "kinetic_energy": "Bi 92%"}, {"frequency_cm-1": 64, "symmetry": "B1 (∥ a)", "relative_intensity": 0, "raman_active": true, "kinetic_energy": "Bi 88%"}, {"frequency_cm-1": 64, "symmetry": "B2 (∥ b)", "relative_intensity": 0, "raman_active": true, "kinetic_energy": "Bi 87%"}, {"frequency_cm-1": 67, "symmetry": "B2 (∥ b)", "relative_intensity": 1, "raman_active": true, "kinetic_energy": "Bi 91%"}, {"frequency_cm-1": 68, "symmetry": "A1 (∥ c)", "relative_intensity": 0, "raman_active": true, "kinetic_energy": "Bi 76%, O 16%"}, {"frequency_cm-1": 71, "symmetry": "B1 (∥ a)", "relative_intensity": 0, "raman_active": true, "kinetic_energy": "O 51%, Bi 38%"}, {"frequency_cm-1": 73, "symmetry": "A1 (∥ c)", "relative_intensity": 0, "raman_active": true, "kinetic_energy": "Bi 93%"}, {"frequency_cm-1": 79, "symmetry": "A2", "relative_intensity": null, "raman_active": true, "kinetic_energy": "O 46%, Bi 40%"}, {"frequency_cm-1": 85, "symmetry": "A1 (∥ c)", "relative_intensity": 3, "raman_active": true, "kinetic_energy": "Bi 71%, V 15%"}, {"frequency_cm-1": 88, "symmetry": "B2 (∥ b)", "relative_intensity": 2, "raman_active": true, "kinetic_energy": "Bi 85%"}, {"frequency_cm-1": 88, "symmetry": "B1 (∥ a)", "relative_intensity": 0, "raman_active": true, "kinetic_energy": "O 68%, Bi 28%"}, {"frequency_cm-1": 93, "symmetry": "B2 (∥ b)", "relative_intensity": 0, "raman_active": true, "kinetic_energy": "Bi 95%"}, {"frequency_cm-1": 94, "symmetry": "A2", "relative_intensity": null, "raman_active": true, "kinetic_energy": "Bi 65%, O 23%"}, {"frequency_cm-1": 97, "symmetry": "B2 (∥ b)", "relative_intensity": 0, "raman_active": true, "kinetic_energy": "Bi 95%"}, {"frequency_cm-1": 98, "symmetry": "B2 (∥ b)", "relative_intensity": 0, "raman_active": true, "kinetic_energy": "Bi 92%"}, {"frequency_cm-1": 101, "symmetry": "B1 (∥ a)", "relative_intensity": 15, "raman_active": true, "kinetic_energy": "O 48%, Bi 34%, V 18%"}, {"frequency_cm-1": 104, "symmetry": "B2 (∥ b)", "relative_intensity": 1, "raman_active": true, "kinetic_energy": "Bi 82%"}, {"frequency_cm-1": 104, "symmetry": "B1 (∥ a)", "relative_intensity": 0, "raman_active": true, "kinetic_energy": "O 55%, Bi 43%"}, {"frequency_cm-1": 106, "symmetry": "A1 (∥ c)", "relative_intensity": 0, "raman_active": true, "kinetic_energy": "Bi 91%"}, {"frequency_cm-1": 109, "symmetry": "A2", "relative_intensity": null, "raman_active": true, "kinetic_energy": "Bi 61%, O 35%"}, {"frequency_cm-1": 111, "symmetry": "A1 (∥ c)", "relative_intensity": 0, "raman_active": true, "kinetic_energy": "O 41%, Bi 31%, V 28%"}, {"frequency_cm-1": 117, "symmetry": "A2", "relative_intensity": null, "raman_active": true, "kinetic_energy": "Bi 81%, O 16%"}, {"frequency_cm-1": 121, "symmetry": "B2 (∥ b)", "relative_intensity": 19, "raman_active": true, "kinetic_energy": "O 37%, Bi 37%, V 26%"}, {"frequency_cm-1": 124, "symmetry": "A1 (∥ c)", "relative_intensity": 8, "raman_active": true, "kinetic_energy": "Bi 46%, O 27%, V 27%"}, {"frequency_cm-1": 127, "symmetry": "A2", "relative_intensity": null, "raman_active": true, "kinetic_energy": "Bi 55%, O 40%"}, {"frequency_cm-1": 129, "symmetry": "B2 (∥ b)", "relative_intensity": 1, "raman_active": true, "kinetic_energy": "O 49%, V 28%, Bi 23%"}, {"frequency_cm-1": 133, "symmetry": "A1 (∥ c)", "relative_intensity": 0, "raman_active": true, "kinetic_energy": "Bi 87%"}, {"frequency_cm-1": 138, "symmetry": "A1 (∥ c)", "relative_intensity": 7, "raman_active": true, "kinetic_energy": "Bi 86%"}, {"frequency_cm-1": 139, "symmetry": "B1 (∥ a)", "relative_intensity": 0, "raman_active": true, "kinetic_energy": "O 90%"}, {"frequency_cm-1": 142, "symmetry": "A1 (∥ c)", "relative_intensity": 2, "raman_active": true, "kinetic_energy": "Bi 75%, O 15%"}, {"frequency_cm-1": 145, "symmetry": "A2", "relative_intensity": null, "raman_active": true, "kinetic_energy": "Bi 75%, O 23%"}, {"frequency_cm-1": 151, "symmetry": "B2 (∥ b)", "relative_intensity": 4, "raman_active": true, "kinetic_energy": "O 58%, V 34%"}, {"frequency_cm-1": 151, "symmetry": "A1 (∥ c)", "relative_intensity": 0, "raman_active": true, "kinetic_energy": "Bi 85%"}, {"frequency_cm-1": 152, "symmetry": "A2", "relative_intensity": null, "raman_active": true, "kinetic_energy": "Bi 65%, O 31%"}, {"frequency_cm-1": 153, "symmetry": "B1 (∥ a)", "relative_intensity": 0, "raman_active": true, "kinetic_energy": "O 84%"}, {"frequency_cm-1": 159, "symmetry": "B1 (∥ a)", "relative_intensity": 0, "raman_active": true, "kinetic_energy": "O 89%"}, {"frequency_cm-1": 161, "symmetry": "A1 (∥ c)", "relative_intensity": 2, "raman_active": true, "kinetic_energy": "Bi 71%, O 24%"}, {"frequency_cm-1": 164, "symmetry": "A2", "relative_intensity": null, "raman_active": true, "kinetic_energy": "Bi 58%, O 36%"}, {"frequency_cm-1": 168, "symmetry": "A1 (∥ c)", "relative_intensity": 0, "raman_active": true, "kinetic_energy": "Bi 75%, O 17%"}, {"frequency_cm-1": 172, "symmetry": "A1 (∥ c)", "relative_intensity": 0, "raman_active": true, "kinetic_energy": "Bi 65%, O 24%"}, {"frequency_cm-1": 173, "symmetry": "B2 (∥ b)", "relative_intensity": 1, "raman_active": true, "kinetic_energy": "O 53%, V 39%"}, {"frequency_cm-1": 176, "symmetry": "A2", "relative_intensity": null, "raman_active": true, "kinetic_energy": "O 95%"}, {"frequency_cm-1": 184, "symmetry": "B2 (∥ b)", "relative_intensity": 4, "raman_active": true, "kinetic_energy": "O 60%, V 28%"}, {"frequency_cm-1": 184, "symmetry": "A1 (∥ c)", "relative_intensity": 3, "raman_active": true, "kinetic_energy": "O 41%, V 39%, Bi 19%"}, {"frequency_cm-1": 190, "symmetry": "A2", "relative_intensity": null, "raman_active": true, "kinetic_energy": "O 67%, Bi 20%"}, {"frequency_cm-1": 193, "symmetry": "B1 (∥ a)", "relative_intensity": 0, "raman_active": true, "kinetic_energy": "O 94%"}, {"frequency_cm-1": 204, "symmetry": "B1 (∥ a)", "relative_intensity": 11, "raman_active": true, "kinetic_energy": "O 94%"}, {"frequency_cm-1": 209, "symmetry": "A1 (∥ c)", "relative_intensity": 10, "raman_active": true, "kinetic_energy": "O 54%, V 35%"}, {"frequency_cm-1": 223, "symmetry": "B2 (∥ b)", "relative_intensity": 0, "raman_active": true, "kinetic_energy": "O 74%, V 23%"}, {"frequency_cm-1": 227, "symmetry": "B1 (∥ a)", "relative_intensity": 0, "raman_active": true, "kinetic_energy": "O 96%"}, {"frequency_cm-1": 232, "symmetry": "B1 (∥ a)", "relative_intensity": 16, "raman_active": true, "kinetic_energy": "O 88%"}, {"frequency_cm-1": 235, "symmetry": "A1 (∥ c)", "relative_intensity": 3, "raman_active": true, "kinetic_energy": "O 64%, V 27%"}, {"frequency_cm-1": 236, "symmetry": "B2 (∥ b)", "relative_intensity": 0, "raman_active": true, "kinetic_energy": "O 76%, V 22%"}, {"frequency_cm-1": 236, "symmetry": "A2", "relative_intensity": null, "raman_active": true, "kinetic_energy": "O 91%"}, {"frequency_cm-1": 242, "symmetry": "A1 (∥ c)", "relative_intensity": 6, "raman_active": true, "kinetic_energy": "O 60%, V 38%"}, {"frequency_cm-1": 256, "symmetry": "B1 (∥ a)", "relative_intensity": 6, "raman_active": true, "kinetic_energy": "O 90%"}, {"frequency_cm-1": 260, "symmetry": "B2 (∥ b)", "relative_intensity": 0, "raman_active": true, "kinetic_energy": "O 79%, V 18%"}, {"frequency_cm-1": 264, "symmetry": "A2", "relative_intensity": null, "raman_active": true, "kinetic_energy": "O 93%"}, {"frequency_cm-1": 273, "symmetry": "B2 (∥ b)", "relative_intensity": 2, "raman_active": true, "kinetic_energy": "O 83%"}, {"frequency_cm-1": 273, "symmetry": "A2", "relative_intensity": null, "raman_active": true, "kinetic_energy": "O 95%"}, {"frequency_cm-1": 281, "symmetry": "B1 (∥ a)", "relative_intensity": 2, "raman_active": true, "kinetic_energy": "O 95%"}, {"frequency_cm-1": 283, "symmetry": "A2", "relative_intensity": null, "raman_active": true, "kinetic_energy": "O 71%, V 27%"}, {"frequency_cm-1": 289, "symmetry": "B2 (∥ b)", "relative_intensity": 0, "raman_active": true, "kinetic_energy": "O 82%"}, {"frequency_cm-1": 291, "symmetry": "B2 (∥ b)", "relative_intensity": 2, "raman_active": true, "kinetic_energy": "O 68%, V 30%"}, {"frequency_cm-1": 292, "symmetry": "B1 (∥ a)", "relative_intensity": 21, "raman_active": true, "kinetic_energy": "O 91%"}, {"frequency_cm-1": 292, "symmetry": "A2", "relative_intensity": null, "raman_active": true, "kinetic_energy": "O 63%, V 35%"}, {"frequency_cm-1": 294, "symmetry": "A1 (∥ c)", "relative_intensity": 100, "raman_active": true, "kinetic_energy": "O 80%"}, {"frequency_cm-1": 298, "symmetry": "A1 (∥ c)", "relative_intensity": 4, "raman_active": true, "kinetic_energy": "O 60%, V 38%"}, {"frequency_cm-1": 307, "symmetry": "B1 (∥ a)", "relative_intensity": 28, "raman_active": true, "kinetic_energy": "O 91%"}, {"frequency_cm-1": 314, "symmetry": "B1 (∥ a)", "relative_intensity": 21, "raman_active": true, "kinetic_energy": "O 83%"}, {"frequency_cm-1": 317, "symmetry": "A1 (∥ c)", "relative_intensity": 5, "raman_active": true, "kinetic_energy": "O 84%"}, {"frequency_cm-1": 319, "symmetry": "B1 (∥ a)", "relative_intensity": 20, "raman_active": true, "kinetic_energy": "O 88%"}, {"frequency_cm-1": 321, "symmetry": "A2", "relative_intensity": null, "raman_active": true, "kinetic_energy": "O 75%, V 25%"}, {"frequency_cm-1": 323, "symmetry": "B2 (∥ b)", "relative_intensity": 9, "raman_active": true, "kinetic_energy": "O 67%, V 31%"}, {"frequency_cm-1": 326, "symmetry": "A2", "relative_intensity": null, "raman_active": true, "kinetic_energy": "O 89%"}, {"frequency_cm-1": 328, "symmetry": "B1 (∥ a)", "relative_intensity": 1, "raman_active": true, "kinetic_energy": "O 91%"}, {"frequency_cm-1": 331, "symmetry": "A1 (∥ c)", "relative_intensity": 3, "raman_active": true, "kinetic_energy": "O 60%, V 38%"}, {"frequency_cm-1": 336, "symmetry": "B2 (∥ b)", "relative_intensity": 0, "raman_active": true, "kinetic_energy": "O 50%, V 48%"}, {"frequency_cm-1": 342, "symmetry": "B1 (∥ a)", "relative_intensity": 12, "raman_active": true, "kinetic_energy": "O 70%, V 28%"}, {"frequency_cm-1": 346, "symmetry": "B2 (∥ b)", "relative_intensity": 0, "raman_active": true, "kinetic_energy": "O 83%, V 16%"}, {"frequency_cm-1": 348, "symmetry": "B1 (∥ a)", "relative_intensity": 3, "raman_active": true, "kinetic_energy": "O 77%, V 22%"}, {"frequency_cm-1": 348, "symmetry": "A1 (∥ c)", "relative_intensity": 8, "raman_active": true, "kinetic_energy": "O 76%, V 21%"}, {"frequency_cm-1": 351, "symmetry": "A1 (∥ c)", "relative_intensity": 0, "raman_active": true, "kinetic_energy": "O 57%, V 39%"}, {"frequency_cm-1": 355, "symmetry": "A2", "relative_intensity": null, "raman_active": true, "kinetic_energy": "O 94%"}, {"frequency_cm-1": 357, "symmetry": "B2 (∥ b)", "relative_intensity": 2, "raman_active": true, "kinetic_energy": "O 79%, V 20%"}, {"frequency_cm-1": 372, "symmetry": "A1 (∥ c)", "relative_intensity": 8, "raman_active": true, "kinetic_energy": "O 76%, V 22%"}, {"frequency_cm-1": 372, "symmetry": "A2", "relative_intensity": null, "raman_active": true, "kinetic_energy": "O 86%"}, {"frequency_cm-1": 373, "symmetry": "B1 (∥ a)", "relative_intensity": 12, "raman_active": true, "kinetic_energy": "O 67%, V 31%"}, {"frequency_cm-1": 382, "symmetry": "A2", "relative_intensity": null, "raman_active": true, "kinetic_energy": "O 93%"}, {"frequency_cm-1": 385, "symmetry": "B1 (∥ a)", "relative_intensity": 0, "raman_active": true, "kinetic_energy": "O 73%, V 26%"}, {"frequency_cm-1": 399, "symmetry": "A2", "relative_intensity": null, "raman_active": true, "kinetic_energy": "V 53%, O 46%", "motion": "stretches V–O"}, {"frequency_cm-1": 399, "symmetry": "B2 (∥ b)", "relative_intensity": 4, "raman_active": true, "kinetic_energy": "O 83%, V 16%"}, {"frequency_cm-1": 403, "symmetry": "B1 (∥ a)", "relative_intensity": 7, "raman_active": true, "kinetic_energy": "O 97%"}, {"frequency_cm-1": 404, "symmetry": "A1 (∥ c)", "relative_intensity": 0, "raman_active": true, "kinetic_energy": "O 83%, V 16%"}, {"frequency_cm-1": 405, "symmetry": "B2 (∥ b)", "relative_intensity": 22, "raman_active": true, "kinetic_energy": "O 83%, V 16%"}, {"frequency_cm-1": 406, "symmetry": "B1 (∥ a)", "relative_intensity": 0, "raman_active": true, "kinetic_energy": "O 94%"}, {"frequency_cm-1": 409, "symmetry": "B1 (∥ a)", "relative_intensity": 4, "raman_active": true, "kinetic_energy": "O 98%"}, {"frequency_cm-1": 418, "symmetry": "B2 (∥ b)", "relative_intensity": 0, "raman_active": true, "kinetic_energy": "O 92%"}, {"frequency_cm-1": 427, "symmetry": "A1 (∥ c)", "relative_intensity": 4, "raman_active": true, "kinetic_energy": "O 89%"}, {"frequency_cm-1": 429, "symmetry": "A2", "relative_intensity": null, "raman_active": true, "kinetic_energy": "O 98%"}, {"frequency_cm-1": 436, "symmetry": "B1 (∥ a)", "relative_intensity": 0, "raman_active": true, "kinetic_energy": "O 99%"}, {"frequency_cm-1": 440, "symmetry": "B2 (∥ b)", "relative_intensity": 11, "raman_active": true, "kinetic_energy": "O 97%"}, {"frequency_cm-1": 446, "symmetry": "A1 (∥ c)", "relative_intensity": 0, "raman_active": true, "kinetic_energy": "O 96%"}, {"frequency_cm-1": 453, "symmetry": "B2 (∥ b)", "relative_intensity": 0, "raman_active": true, "kinetic_energy": "O 95%"}, {"frequency_cm-1": 456, "symmetry": "A2", "relative_intensity": null, "raman_active": true, "kinetic_energy": "O 100%"}, {"frequency_cm-1": 456, "symmetry": "A1 (∥ c)", "relative_intensity": 2, "raman_active": true, "kinetic_energy": "O 85%"}, {"frequency_cm-1": 464, "symmetry": "B2 (∥ b)", "relative_intensity": 0, "raman_active": true, "kinetic_energy": "O 82%, V 17%"}, {"frequency_cm-1": 482, "symmetry": "B2 (∥ b)", "relative_intensity": 0, "raman_active": true, "kinetic_energy": "O 99%"}, {"frequency_cm-1": 492, "symmetry": "B2 (∥ b)", "relative_intensity": 12, "raman_active": true, "kinetic_energy": "O 96%"}, {"frequency_cm-1": 496, "symmetry": "A1 (∥ c)", "relative_intensity": 8, "raman_active": true, "kinetic_energy": "O 96%"}, {"frequency_cm-1": 515, "symmetry": "A2", "relative_intensity": null, "raman_active": true, "kinetic_energy": "O 100%"}, {"frequency_cm-1": 518, "symmetry": "B2 (∥ b)", "relative_intensity": 15, "raman_active": true, "kinetic_energy": "O 94%"}, {"frequency_cm-1": 520, "symmetry": "A1 (∥ c)", "relative_intensity": 7, "raman_active": true, "kinetic_energy": "O 96%"}, {"frequency_cm-1": 536, "symmetry": "A1 (∥ c)", "relative_intensity": 0, "raman_active": true, "kinetic_energy": "O 94%"}, {"frequency_cm-1": 542, "symmetry": "B2 (∥ b)", "relative_intensity": 1, "raman_active": true, "kinetic_energy": "O 96%"}, {"frequency_cm-1": 559, "symmetry": "B2 (∥ b)", "relative_intensity": 0, "raman_active": true, "kinetic_energy": "O 96%"}, {"frequency_cm-1": 563, "symmetry": "A1 (∥ c)", "relative_intensity": 0, "raman_active": true, "kinetic_energy": "O 95%"}, {"frequency_cm-1": 566, "symmetry": "B2 (∥ b)", "relative_intensity": 8, "raman_active": true, "kinetic_energy": "O 97%"}, {"frequency_cm-1": 572, "symmetry": "B1 (∥ a)", "relative_intensity": 50, "raman_active": true, "kinetic_energy": "O 76%, V 24%", "motion": "stretches V–O"}, {"frequency_cm-1": 572, "symmetry": "A2", "relative_intensity": null, "raman_active": true, "kinetic_energy": "O 76%, V 24%", "motion": "stretches V–O"}, {"frequency_cm-1": 578, "symmetry": "B2 (∥ b)", "relative_intensity": 0, "raman_active": true, "kinetic_energy": "O 93%"}, {"frequency_cm-1": 585, "symmetry": "A1 (∥ c)", "relative_intensity": 2, "raman_active": true, "kinetic_energy": "O 93%"}, {"frequency_cm-1": 588, "symmetry": "B2 (∥ b)", "relative_intensity": 0, "raman_active": true, "kinetic_energy": "O 93%"}, {"frequency_cm-1": 706, "symmetry": "A1 (∥ c)", "relative_intensity": 18, "raman_active": true, "kinetic_energy": "O 80%, V 19%", "motion": "stretches V–O"}, {"frequency_cm-1": 721, "symmetry": "B2 (∥ b)", "relative_intensity": 4, "raman_active": true, "kinetic_energy": "O 82%, V 17%", "motion": "stretches V–O"}, {"frequency_cm-1": 774, "symmetry": "B2 (∥ b)", "relative_intensity": 3, "raman_active": true, "kinetic_energy": "O 89%", "motion": "stretches V–O"}, {"frequency_cm-1": 778, "symmetry": "A1 (∥ c)", "relative_intensity": 0, "raman_active": true, "kinetic_energy": "O 89%", "motion": "stretches V–O"}, {"frequency_cm-1": 861, "symmetry": "B2 (∥ b)", "relative_intensity": 21, "raman_active": true, "kinetic_energy": "O 76%, V 24%", "motion": "stretches V–O"}, {"frequency_cm-1": 870, "symmetry": "A1 (∥ c)", "relative_intensity": 0, "raman_active": true, "kinetic_energy": "O 76%, V 24%", "motion": "stretches V–O"}, {"frequency_cm-1": 925, "symmetry": "B2 (∥ b)", "relative_intensity": 21, "raman_active": true, "kinetic_energy": "O 76%, V 24%", "motion": "stretches V–O"}, {"frequency_cm-1": 941, "symmetry": "A1 (∥ c)", "relative_intensity": 0, "raman_active": true, "kinetic_energy": "O 76%, V 24%", "motion": "stretches V–O"}]}}, "ground_state": {"method": "r²SCAN+U", "program": "dft", "energy_above_hull_meV_per_atom": 112, "magnetic_order": "ferromagnetic", "kind_of_order_is_decided_in_this_method": false}, "notes_on_the_results": {"notes": ["No line or strength counts as a value, since the structure is unstable.", "The Born charges, as means over directions and each element's atoms, are 4.54 for Bi, 4.43 for V and −2.70 for O. A line's dipole needn't follow from the mean Born charges, since their principal values run from 3.47 to 6.45 for Bi, from 3.43 to 5.80 for V and from −5.20 to −1.35 for O.", "An imaginary frequency means that in r²SCAN+U the crystal would distort along that vibration. Moving the atoms along the vibration at 159i cm⁻¹ would lower the space group to Cc.", "The remaining notes are on the crystal's structure and ground state.", "The crystal's relaxation began in space group Cmcm with 48 atoms in the primitive cell, and didn't keep that symmetry.", "The magnetic order is undecided, since an order that lay near or below parallel spins in rougher runs has no final run on this structure.", "The ground state's band edges weren't searched for again with spin–orbit coupling, so its gap with that may be too wide."]}, "run_times": {"this_property": ["r²SCAN+U finite-difference Γ-point phonons with their ground state (48 atoms, 40 k-points, spin-polarised): 54 min on 16 vCPUs (AMD EPYC).", "r²SCAN+U single point with Berry-phase polarisation, 85 runs (48 atoms, 112 k-points, spin-polarised): 85 s to 10 min each on 16 vCPUs, summing to 4.3 h.", "HSE06 single point (48 atoms, 12 k-points, spin-polarised): 16 min on 16 vCPUs (AMD EPYC).", "HSE06 DFPT permittivity and Born charges with their ground state (48 atoms, 12 k-points, further k-points of its own for the field's response, spin-polarised): 20 min on 32 vCPUs (AMD EPYC).", "Together these used 97 vCPU-hours."]}}